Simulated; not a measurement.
{"formula": "Ce6Mg23Ge", "space_group": "Fm-3m", "property": "Bader charges", "method": {"name": "r²SCAN, with Bader's analysis of the density", "program": "our DFT code", "known_error": "In our tests on over 100 crystals, our DFT code's and VASP's mean charges of an element differed by 0.01 e in the median, and by about 0.3 e at most, in perchlorates, where our DFT code's match a calculation with all the electrons."}, "notes": ["Sites are numbered by element in the order of the structure's list, and are given only where an element's atoms differ by 0.05 e or more.", "A Bader charge is not an oxidation state: in a salt it's usually smaller, and in an alloy it also counts how the atoms share the space.", "Our own script averages the atoms' charges, and gives any maximum of the density on a bond between two like atoms of a non-metal or metalloid to those atoms.", "Electrons between the atoms, as in an electride, count as an atom's unless the density has a maximum there.", "The remaining notes are on the crystal's structure and ground state.", "r²SCAN leaves the 4f electron of trivalent Ce at the Fermi level, which can make an insulator a metal. A partly filled 4f shell has several states in r²SCAN, and a calculation can end in one that is up to 0.1 eV per atom above the lowest.", "r²SCAN can give a metal moments that are too large, or that the real one lacks, and can choose the wrong order."], "caution": "The crystal's structure or ground state is in some doubt; see the notes after the results.", "structure": {"cell": {"a": 14.582}, "sites": [["Ce", "24e", 0.2947, 0, 0], ["Mg", "4a", 0, 0, 0], ["Mg", "24d", 0, 0.25, 0.25], ["Mg", "32f", 0.1222, 0.1222, 0.1222], ["Mg", "32f", 0.3284, 0.3284, 0.3284], ["Ge", "4b", 0.5, 0.5, 0.5]], "relaxed_in": "r²SCAN", "starting_structure": "a measured one from the Crystallography Open Database"}, "values": {"mean_charges_e": {"Ce": 1.09, "Mg": -0.2, "Ge": -1.89}, "charges_of_unlike_sites_e": {"Mg1": 0.34, "Mg2": 0.0, "Mg3": 0.16, "Mg4": -0.78}, "mean_basin_volumes_Å3": {"Ce": 28.5, "Mg": 24.8, "Ge": 34.4}}, "ground_state": {"method": "r²SCAN", "program": "our DFT code", "energy_above_hull_meV_per_atom": 0, "magnetic_order": "ferrimagnetic", "kind_of_order_is_decided_in_this_method": false}, "notes_on_the_results": {"notes": ["The remaining notes are on the crystal's structure and ground state.", "The magnetic order is undecided, since the lowest states are too close to rank with confidence."]}, "run_times": {"this_property": ["Our DFT code, r²SCAN single point with Bader charges (30 atoms, 128 k-points, spin-polarised): 3.8 min on 16 vCPUs (AMD EPYC)."]}}